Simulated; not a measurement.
{"formula": "PuRh2", "space_group": "Fd-3m", "property": "optical response and colour of a metal", "method": {"name": "r²SCAN", "program": "dft", "known_error": "In our tests on 21 metals, its reflectance near 633 nm missed the measured one by 4 percentage points in the median, but by 19 to 28 in copper, TiN and AuAl₂, and in an earlier test by 38 in VN."}, "notes": ["The spectrum is that of independent particles, without local fields or spin–orbit coupling. The free electrons' damping isn't calculated, but taken as 0.1 eV. The transitions between bands are smeared by 0.1 eV, and their lifetimes, which would smooth peaks and dips, are left out.", "A reflectance is a flat surface's at normal incidence, and the colour is that of its mirror reflection in daylight. They and ε are means over polarisations. The film is free-standing and has that mean ε, and the sunlight is AM1.5G. The sphere is far smaller than the wavelength, and a value for a range is a mean over photon energy.", "The lowest plasmon is taken as the first energy at which ε₁ rises through zero with an ε₂ under 2, or under 5 if that zero is sharp. The strongest peak of energy loss can lie far higher. Over 8 eV ε₁ often grazes zero, so the plasmon can be many eV wide, and another zero could have counted. Its energy hasn't been tested against measurement.", "The remaining notes are on the crystal's structure and ground state.", "A partly filled 5f shell has several states in r²SCAN, and a calculation can end in one that is up to 0.1 eV per atom above the lowest, with another gap and another ranking of the magnetic orders. In our tests, r²SCAN's volumes for metals with moments on plutonium ran from 6% too small to 10% too large.", "The ground state's moments on plutonium are the spins alone, without the orbital moments that spin–orbit coupling brings. The real moments on plutonium, and their order, may be quite different, and in many such metals they vanish.", "DFT can miss strong correlation in the 5f bands of plutonium, so the real states at the Fermi level may be quite different.", "r²SCAN can give a metal moments that are too large, or that the real one lacks, and can choose the wrong order."], "caution": "Some of these results are doubtful; see the notes after them.", "values": {"unscreened_plasma_energy_of_free_electrons_eV": 3.74, "least_unscreened_plasma_energy_over_polarisations_eV": 3.63, "lowest_plasmon_eV": 10.14, "interband_onset_eV": null, "reflectance_percent": {"450 nm": 56, "550 nm": 62, "633 nm": 65, "650 nm": 66}, "permittivity_at_633_nm": {"ε1": -9.1, "ε2": 29}, "interband_ε2": {"0.5 eV": 105, "0.75 eV": 85, "1 eV": 58, "1.25 eV": 44, "1.5 eV": 44, "2 eV": 27, "3 eV": 18, "5 eV": 9.1}, "plasmonic_quality_−ε1/ε2_at_633_nm": 0.32, "colour_CIELAB": {"L*": 83, "a*": 1, "b*": 5, "C*": 5}, "sunlight_absorbed_by_an_opaque_piece_percent": 34, "daylight_through_a_10_nm_film_percent": 18, "absorption_of_a_small_sphere_in_water_um2_per_um3": {"400 to 700 nm": 12, "700 to 1350 nm": 3.2}, "mean_interband_ε2_from_800_to_2500_nm": 64}, "structure": {"origin_choice": 2, "cell": {"a": 7.519}, "sites": [["Pu", "8a", 0.125, 0.125, 0.125], ["Rh", "16d", 0.5, 0.5, 0.5]], "relaxed_in": "r²SCAN", "starting_structure": "a measured one from the Crystallography Open Database"}, "ground_state": {"method": "r²SCAN", "program": "dft", "energy_above_hull_meV_per_atom": 0, "magnetic_order": "ferromagnetic", "kind_of_order_is_decided_in_this_method": false}, "notes_on_the_results": {"notes": ["The DFT code chose how many empty bands to sum for the spectrum, and its ε₁ includes the higher ones' part at each photon energy. The spectrum's run starts from the saved density of an earlier SCF, which was checked to have the ground state's energy and moments. That SCF may have taken several tries, with other starts or solvers. Those count in the run's time, but not in its input, iterations or warnings.", "The free electrons' plasma energy is 3.74 eV (3.9 at 45° from c, 3.7 at 46° from b and 3.6 at 10° from a). With the transitions between bands, the lowest plasmon lies at 10.14 eV, where the mean ε₁ rises through zero and ε₂, with the free electrons' part, is 1.5.", "The mean ε₂ of the transitions between bands is already over 1 at 0.3 eV, the lowest energy that is looked at, so no onset is given. A clear window, in which it stays under 1 just above the plasmon, is looked for only where the plasmon lies under 5 eV.", "The absorption of a small sphere of it in water has no strong, clear peak between 0.5 and 5 eV, but rises to 58 μm² per μm³ by 5 eV. The sphere's plasmon needs ε₁ near −3.5 and a small ε₂.", "From 0.61 eV to 0.66 eV, ε₁ is negative for one polarisation and positive for another. But to count as hyperbolic it has to be larger in size than ε₂ in both, and no such range is 0.05 eV wide. Within that stretch it comes nearest at 0.64 eV, where ε is −17 + 92i at 45° from c and 0.63 + 99i at 8° from a.", "These are the figures of the magnetic order that is given, and can change much with that order. The plasma energy and colour can be far off if the moments are false. Correlation, which makes the electrons of a narrow f band heavier, is left out, so the real plasma energies are probably lower. Its magnetic order, with its orbitals, has less symmetry than the structure, and so adds to any difference between polarisations. Domains, or warmth, would average that part out. r²SCAN misplaces the f levels of Pu, so the transitions from or to them are unreliable.", "The remaining notes are on the crystal's structure and ground state.", "The magnetic order is undecided, since an order that lay near or below parallel spins in rougher runs has no final run on this structure.", "A distortion to a lower symmetry shifts atoms by up to 0.03 Å, which is averaged out in the structure that is given."]}, "run_times": {"this_property": ["r²SCAN single point with independent-particle optics (6 atoms, 800 k-points, k·p interpolation between the k-points, spin-polarised): 1.8 h on 16 vCPUs (Intel Xeon)."]}}